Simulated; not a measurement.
{"material": "amorphous CaMgO₂ on monolayer MoS₂", "family": "amorphous insulators on monolayer channels", "design": {"channel": "MoS2", "host": "Ca", "guest": "Mg", "share": 0.5, "nitrogen": 0}, "what": "one periodic stack of amorphous CaMgO₂ and monolayer MoS₂, with two interfaces", "formula": "Ca33Mg33Mo12H8O70S24", "method": "A stack is periodic, with one perfect trigonal prismatic sheet of 12 formula units between the two faces of a film of the insulator. The film was melted and quenched alone by the learned potential PET-MAD, with every mass set to 25 u, and four hydrogens on each face, which extra anions balance (two H₂O in an oxide). Restraints kept it within 21 Å, the anions apart, and each hydrogen on an anion near its face. That potential, with D3's dispersion, laid the sheet on the film and set the stack's height. Then r²SCAN+rVV10 relaxed its atoms for up to about eight steps at Γ, and r²SCAN at one other k-point lined up the sheet and the film's middle by the potentials at their atoms. The insulator's edges are medians over 6 cells of the glass alone, which PET-MAD quenched and r²SCAN relaxed. They are from PBE0 with 1/ε∞ of exact exchange, in one snapshot of PET-MAD's zero-point and 300 K vibrations. The sheet is cut from the 2H crystal, as r²SCAN+rVV10 relaxes that. Its edges are the free sheet's in HSE06, each moved as spin–orbit coupling moves r²SCAN's. The code is our DFT code, but for the crystal, the spin–orbit shifts and the glass's ε∞, which are VASP's.", "check_against_measurements": {"summary": "This method failed its check, against 20 barriers for holes by photoemission on MoS₂ and WS₂ of one or more layers. A change of insulator was 1.31 eV off (root mean square), where 0.5 was allowed and predicting no change gives 1.28. The values were 1.0 eV off, and the worst, one each of TiO₂ and ZnO, 2.5 eV. Three changes of channel on silica were 0.95 eV off, against 0.57. Six conduction edges by internal photoemission were from 0.4 eV too low to 1.4 eV too high. These figures are from before hydrogen was tethered to the anions in the melt. The channel's gap, which the barrier for electrons subtracts, is unchecked, as are the density, the permittivity and the bonds.", "properties": {}}, "caveats": ["The barriers rest on the dipoles of the film's faces, which the potential and the assumed amount of hydrogen set, and the standard errors leave that out. The potential feels no long-range field, and nothing keeps a film unpolarised. So a stack's barriers are for the film's middle, between faces whose own can differ by 2 eV. An insulator that is grown on a sheet may meet it quite differently, and its screening of the sheet's gap isn't included.", "A stack has a gap if r²SCAN gives it over 0.3 eV at its one k-point. The others are averaged in, and the mean is unsound if they are the majority.", "By our own rule, a cell is partly crystallised if its cations' strongest Bragg peak is over half a perfect crystal's. Glassy ones have 0.15 to 0.4 of it, and some lie between.", "The hybrid's gaps of these glasses can miss those of real films by about 2 eV either way. Silica's is 9.9 eV against a measured 8.9 (Afanas'ev and Stesmans, 2000).", "The quick quench leaves defects in some films, such as molecules of water, or silicon with under four anions."], "this_stack": {"electron_barrier_ev": 3.342, "hole_barrier_ev": -0.156, "r2scan_gap_at_one_k_point_ev": 0.156}, "mean_of_all_stacks": {"electron_barrier_ev": 3.368, "hole_barrier_ev": -0.182, "percent_with_a_gap": 50.0}, "partly_crystallised": false, "strongest_bragg_peak_of_the_cations": 0.135, "closest_pair_across_without_hydrogen": {"atoms": "S–O", "angstrom": 2.92}, "hydrogens_on_no_anion": 0, "oxygens_with_two_or_more_hydrogens": 0, "quench_ps": 15.0, "structure_from_learned_potential": {"lattice_angstrom": [[11.0, 0.0, 0.0], [-5.5, 9.526, 0.0], [0.0, 0.0, 25.842]], "sites_fractional": [["Mo", 0.1473, 0.6589, 0.0556], ["S", 0.8123, 0.3249, 0.9954], ["S", 0.8153, 0.3281, 0.1157], ["Mo", 0.3118, 0.9908, 0.0574], ["S", 0.9806, 0.659, 0.9955], ["S", 0.9793, 0.6584, 0.115], ["Mo", 0.1463, 0.1587, 0.056], ["S", 0.8139, 0.827, 0.9955], ["S", 0.8132, 0.8258, 0.1157], ["Mo", 0.3135, 0.4928, 0.0557], ["S", 0.9798, 0.1578, 0.9954], ["S", 0.9799, 0.1599, 0.1157], ["Mo", 0.4817, 0.8267, 0.0565], ["S", 0.1475, 0.4929, 0.995], ["S", 0.1466, 0.4938, 0.1153], ["Mo", 0.48, 0.3284, 0.0569], ["S", 0.1477, 0.9927, 0.9961], ["S", 0.1453, 0.9922, 0.1166], ["Mo", 0.6477, 0.6601, 0.0552], ["S", 0.3132, 0.3255, 0.996], ["S", 0.3122, 0.3269, 0.1164], ["Mo", 0.8131, 0.9927, 0.056], ["S", 0.4806, 0.6601, 0.9957], ["S", 0.4813, 0.6593, 0.1158], ["Mo", 0.6482, 0.1591, 0.057], ["S", 0.3152, 0.826, 0.9967], ["S", 0.3136, 0.8243, 0.1168], ["Mo", 0.8133, 0.4922, 0.055], ["S", 0.4785, 0.1598, 0.9995], ["S", 0.4807, 0.1604, 0.1173], ["Mo", 0.98, 0.8262, 0.0557], ["S", 0.6458, 0.4922, 0.9953], ["S", 0.6504, 0.4959, 0.1151], ["Mo", 0.9802, 0.3258, 0.0551], ["S", 0.6461, 0.9929, 0.9964], ["S", 0.6478, 0.993, 0.1169], ["Mg", 0.7027, 0.2311, 0.3644], ["O", 0.8441, 0.9406, 0.2438], ["O", 0.3386, 0.8695, 0.6798], ["O", 0.6394, 0.0318, 0.7348], ["Ca", 0.358, 0.6024, 0.5408], ["O", 0.035, 0.7939, 0.765], ["Mg", 0.43, 0.7525, 0.6705], ["Ca", 0.1612, 0.2584, 0.8038], ["O", 0.2344, 0.3328, 0.3379], ["O", 0.374, 0.0052, 0.8916], ["Ca", 0.204, 0.7495, 0.5989], ["O", 0.2831, 0.7402, 0.5097], ["O", 0.7316, 0.4776, 0.5845], ["Ca", 0.8132, 0.6941, 0.5227], ["O", 0.4603, 0.1493, 0.7687], ["Mg", 0.0009, 0.9523, 0.7594], ["O", 0.8418, 0.3187, 0.2487], ["O", 0.5751, 0.0345, 0.5252], ["O", 0.7195, 0.6014, 0.4345], ["O", 0.1457, 0.545, 0.3135], ["Ca", 0.6888, 0.8769, 0.7691], ["O", 0.7145, 0.2177, 0.629], ["O", 0.942, 0.7617, 0.8794], ["Ca", 0.6641, 0.3413, 0.27], ["O", 0.0153, 0.6459, 0.4262], ["Mg", 0.036, 0.4531, 0.2469], ["Ca", 0.3431, 0.4609, 0.2671], ["O", 0.009, 0.9348, 0.5017], ["O", 0.0926, 0.9069, 0.6556], ["Ca", 0.8429, 0.5677, 0.8064], ["Ca", 0.4818, 0.8655, 0.8738], ["Ca", 0.7051, 0.2812, 0.5442], ["Ca", 0.6919, 0.2183, 0.7866], ["Ca", 0.3017, 0.7537, 0.2739], ["O", 0.4777, 0.7081, 0.253], ["Ca", 0.609, 0.2076, 0.9027], ["O", 0.8311, 0.829, 0.5943], ["O", 0.6814, 0.0905, 0.8583], ["Ca", 0.053, 0.3576, 0.3657], ["Mg", 0.9531, 0.0657, 0.4853], ["Ca", 0.2578, 0.6775, 0.4054], ["Ca", 0.1687, 0.8361, 0.8381], ["O", 0.3466, 0.8329, 0.7981], ["O", 0.5877, 0.8695, 0.6239], ["O", 0.501, 0.2765, 0.5167], ["Mg", 0.8628, 0.1057, 0.8621], ["O", 0.5521, 0.108, 0.4101], ["O", 0.8416, 0.6901, 0.2947], ["O", 0.6238, 0.5747, 0.6664], ["Mg", 0.3621, 0.2077, 0.7233], ["Mg", 0.456, 0.1861, 0.445], ["O", 0.1671, 0.4715, 0.7668], ["Ca", 0.6738, 0.682, 0.2378], ["O", 0.0286, 0.9915, 0.3648], ["Mg", 0.0815, 0.6156, 0.4963], ["Mg", 0.4785, 0.3025, 0.8128], ["Mg", 0.1855, 0.1731, 0.3817], ["Ca", 0.5107, 0.5747, 0.8679], ["Mg", 0.4403, 0.9776, 0.3559], ["O", 0.163, 0.129, 0.7336], ["Ca", 0.5169, 0.4677, 0.4793], ["Ca", 0.6722, 0.371, 0.6699], ["Ca", 0.9978, 0.4373, 0.7069], ["Ca", 0.8681, 0.7389, 0.6711], ["O", 0.6448, 0.8051, 0.8739], ["Mg", 0.906, 0.8856, 0.3086], ["O", 0.0199, 0.6206, 0.6602], ["O", 0.8058, 0.4148, 0.7407], ["Mg", 0.3717, 0.9418, 0.508], ["Ca", 0.609, 0.7619, 0.4222], ["O", 0.4321, 0.2283, 0.6529], ["Ca", 0.4992, 0.4073, 0.5894], ["O", 0.0147, 0.7127, 0.552], ["O", 0.2351, 0.8412, 0.3436], ["Mg", 0.8708, 0.0298, 0.3863], ["O", 0.2864, 0.3722, 0.5299], ["Mg", 0.0319, 0.9055, 0.5766], ["Mg", 0.9608, 0.33, 0.4881], ["O", 0.7418, 0.8568, 0.3478], ["Ca", 0.2735, 0.4322, 0.6984], ["Ca", 0.7172, 0.9504, 0.5491], ["Ca", 0.0158, 0.6549, 0.3249], ["O", 0.3036, 0.5804, 0.6292], ["O", 0.0645, 0.2016, 0.434], ["O", 0.0409, 0.5902, 0.8549], ["O", 0.4709, 0.6819, 0.7332], ["Mg", 0.0464, 0.0809, 0.6692], ["O", 0.3019, 0.9799, 0.5731], ["Mg", 0.8116, 0.8111, 0.8514], ["O", 0.4009, 0.5603, 0.4361], ["O", 0.4169, 0.388, 0.7572], ["O", 0.1352, 0.1214, 0.5979], ["Mg", 0.8224, 0.4887, 0.4258], ["O", 0.7567, 0.4317, 0.3537], ["O", 0.3647, 0.2913, 0.4226], ["Mg", 0.6774, 0.0948, 0.458], ["Mg", 0.3313, 0.6542, 0.785], ["O", 0.7618, 0.9708, 0.4552], ["O", 0.8645, 0.9348, 0.7056], ["O", 0.3492, 0.3137, 0.8618], ["O", 0.702, 0.6667, 0.795], ["Mg", 0.132, 0.4795, 0.8497], ["Mg", 0.4024, 0.4471, 0.3764], ["Mg", 0.7172, 0.5935, 0.3542], ["O", 0.2901, 0.0116, 0.4589], ["O", 0.7893, 0.3108, 0.4588], ["Ca", 0.7602, 0.1011, 0.2741], ["O", 0.8418, 0.1726, 0.355], ["O", 0.5409, 0.568, 0.3294], ["Mg", 0.4416, 0.971, 0.7454], ["O", 0.0868, 0.6529, 0.234], ["O", 0.9156, 0.9945, 0.818], ["O", 0.5746, 0.1209, 0.3034], ["Mg", 0.2627, 0.0665, 0.6292], ["Ca", 0.251, 0.1403, 0.5187], ["O", 0.9037, 0.1659, 0.5343], ["O", 0.3358, 0.6084, 0.8577], ["O", 0.149, 0.3771, 0.2193], ["O", 0.0073, 0.457, 0.5491], ["O", 0.1159, 0.4703, 0.4484], ["Ca", 0.0861, 0.8749, 0.4257], ["O", 0.5765, 0.6348, 0.5449], ["O", 0.0252, 0.2838, 0.8599], ["Mg", 0.1393, 0.7957, 0.7032], ["Mg", 0.554, 0.7537, 0.321], ["Ca", 0.7822, 0.0801, 0.6695], ["O", 0.4663, 0.8132, 0.3695], ["O", 0.0285, 0.2597, 0.6707], ["O", 0.5338, 0.4386, 0.2298], ["Mg", 0.636, 0.7167, 0.6155], ["Mg", 0.9273, 0.5411, 0.5932], ["Mg", 0.229, 0.3808, 0.4584], ["O", 0.6565, 0.3685, 0.8454], ["Ca", 0.5071, 0.0326, 0.616], ["Ca", 0.0876, 0.3075, 0.5859], ["Mg", 0.569, 0.5741, 0.7384], ["H", 0.9008, 0.9743, 0.2131], ["H", 0.047, 0.68, 0.2065], ["H", 0.5103, 0.4027, 0.1952], ["H", 0.1044, 0.299, 0.1962], ["H", 0.3179, 0.2677, 0.8946], ["H", 0.3344, 0.0028, 0.9251], ["H", 0.9999, 0.5862, 0.8881], ["H", 0.9338, 0.741, 0.9157]]}, "structure_after_r2scan": {"lattice_angstrom": [[11.0, 0.0, 0.0], [-5.5, 9.526, 0.0], [0.0, 0.0, 25.842]], "sites_fractional": [["Mo", 0.1151, 0.6772, 0.0587], ["S", 0.7836, 0.3454, 0.997], ["S", 0.7823, 0.3463, 0.1182], ["Mo", 0.2816, 0.0111, 0.0584], ["S", 0.9502, 0.6786, 0.998], ["S", 0.9467, 0.6779, 0.1181], ["Mo", 0.1161, 0.1788, 0.0575], ["S", 0.7835, 0.8471, 0.9959], ["S", 0.7811, 0.8444, 0.1175], ["Mo", 0.282, 0.5123, 0.0575], ["S", 0.9494, 0.1786, 0.9969], ["S", 0.9488, 0.1782, 0.1181], ["Mo", 0.4483, 0.8446, 0.058], ["S", 0.1152, 0.512, 0.9972], ["S", 0.1154, 0.5111, 0.1185], ["Mo", 0.4494, 0.3476, 0.0571], ["S", 0.1163, 0.0119, 0.9971], ["S", 0.1148, 0.0118, 0.1184], ["Mo", 0.6159, 0.681, 0.0558], ["S", 0.2817, 0.346, 0.9968], ["S", 0.2836, 0.3463, 0.1177], ["Mo", 0.7825, 0.0118, 0.0573], ["S", 0.4478, 0.6794, 0.9963], ["S", 0.4496, 0.6783, 0.1179], ["Mo", 0.6162, 0.1793, 0.0579], ["S", 0.2797, 0.8422, 0.9987], ["S", 0.2822, 0.8445, 0.1191], ["Mo", 0.7818, 0.5117, 0.0567], ["S", 0.4474, 0.1792, 0.9984], ["S", 0.4495, 0.1804, 0.1182], ["Mo", 0.9486, 0.846, 0.0575], ["S", 0.6155, 0.5134, 0.9955], ["S", 0.6179, 0.5163, 0.1161], ["Mo", 0.9489, 0.345, 0.0578], ["S", 0.6147, 0.0108, 0.9972], ["S", 0.6162, 0.0123, 0.1184], ["Mg", 0.7141, 0.2278, 0.3637], ["O", 0.8344, 0.9304, 0.2445], ["O", 0.3488, 0.8639, 0.6814], ["O", 0.6549, 0.0319, 0.736], ["Ca", 0.3595, 0.5944, 0.5403], ["O", 0.0444, 0.7899, 0.7659], ["Mg", 0.4387, 0.7463, 0.67], ["Ca", 0.1862, 0.2685, 0.8037], ["O", 0.241, 0.3272, 0.3333], ["O", 0.3827, 0.9914, 0.8948], ["Ca", 0.2116, 0.7466, 0.599], ["O", 0.2949, 0.7372, 0.5053], ["O", 0.7405, 0.4755, 0.5852], ["Ca", 0.8213, 0.6913, 0.5211], ["O", 0.4718, 0.1446, 0.77], ["Mg", 0.0078, 0.9482, 0.7622], ["O", 0.8416, 0.3204, 0.2398], ["O", 0.5867, 0.0318, 0.526], ["O", 0.7225, 0.5955, 0.4339], ["O", 0.1446, 0.5358, 0.3107], ["Ca", 0.7023, 0.8708, 0.7629], ["O", 0.725, 0.2166, 0.6297], ["O", 0.9591, 0.7721, 0.8789], ["Ca", 0.6715, 0.3496, 0.2723], ["O", 0.0211, 0.646, 0.4266], ["Mg", 0.0376, 0.4569, 0.2436], ["Ca", 0.3417, 0.4494, 0.2627], ["O", 0.0183, 0.9353, 0.5002], ["O", 0.1056, 0.9067, 0.6554], ["Ca", 0.8521, 0.5674, 0.8073], ["Ca", 0.4932, 0.8526, 0.8758], ["Ca", 0.706, 0.2767, 0.5445], ["Ca", 0.7038, 0.2139, 0.7885], ["Ca", 0.3106, 0.7461, 0.2778], ["O", 0.4819, 0.696, 0.2501], ["Ca", 0.6089, 0.1937, 0.9045], ["O", 0.8392, 0.8265, 0.5931], ["O", 0.6908, 0.0821, 0.8622], ["Ca", 0.0583, 0.3493, 0.3636], ["Mg", 0.9627, 0.0665, 0.4824], ["Ca", 0.2701, 0.6744, 0.4076], ["Ca", 0.1807, 0.8306, 0.8374], ["O", 0.3634, 0.8298, 0.8005], ["O", 0.5997, 0.8669, 0.6249], ["O", 0.508, 0.275, 0.5156], ["Mg", 0.8765, 0.1072, 0.8615], ["O", 0.5648, 0.1034, 0.4098], ["O", 0.8486, 0.6792, 0.2893], ["O", 0.6346, 0.5739, 0.6678], ["Mg", 0.3701, 0.2015, 0.7249], ["Mg", 0.4662, 0.1828, 0.4436], ["O", 0.1756, 0.4686, 0.7667], ["Ca", 0.67, 0.6588, 0.2368], ["O", 0.0375, 0.9836, 0.3593], ["Mg", 0.0908, 0.6193, 0.4959], ["Mg", 0.4919, 0.2972, 0.8141], ["Mg", 0.193, 0.1665, 0.3768], ["Ca", 0.5164, 0.5575, 0.8686], ["Mg", 0.4502, 0.9765, 0.3551], ["O", 0.1712, 0.1251, 0.7371], ["Ca", 0.5191, 0.4628, 0.4773], ["Ca", 0.682, 0.3697, 0.6707], ["Ca", 0.005, 0.4338, 0.7068], ["Ca", 0.8795, 0.737, 0.6683], ["O", 0.6477, 0.7784, 0.8947], ["Mg", 0.9097, 0.874, 0.3051], ["O", 0.0271, 0.6176, 0.6606], ["O", 0.814, 0.4118, 0.7431], ["Mg", 0.3837, 0.939, 0.5079], ["Ca", 0.614, 0.759, 0.4242], ["O", 0.4407, 0.2292, 0.6543], ["Ca", 0.5069, 0.404, 0.5888], ["O", 0.024, 0.7124, 0.552], ["O", 0.2433, 0.8373, 0.3451], ["Mg", 0.8773, 0.0202, 0.3832], ["O", 0.2914, 0.3675, 0.5259], ["Mg", 0.0406, 0.9049, 0.5753], ["Mg", 0.9708, 0.3347, 0.4896], ["O", 0.7478, 0.8254, 0.3513], ["Ca", 0.2808, 0.4262, 0.6963], ["Ca", 0.7294, 0.9474, 0.5486], ["Ca", 0.0218, 0.6487, 0.327], ["O", 0.3151, 0.5756, 0.6289], ["O", 0.0715, 0.1935, 0.4283], ["O", 0.0494, 0.587, 0.8566], ["O", 0.4813, 0.6784, 0.7329], ["Mg", 0.06, 0.0771, 0.6704], ["O", 0.3161, 0.9757, 0.5735], ["Mg", 0.8089, 0.8033, 0.8568], ["O", 0.4072, 0.5541, 0.4296], ["O", 0.424, 0.3823, 0.7607], ["O", 0.1488, 0.1209, 0.5977], ["Mg", 0.8291, 0.4868, 0.4259], ["O", 0.7735, 0.4327, 0.3533], ["O", 0.3725, 0.2841, 0.4187], ["Mg", 0.6898, 0.0953, 0.4594], ["Mg", 0.3425, 0.6501, 0.7842], ["O", 0.7707, 0.9698, 0.453], ["O", 0.8774, 0.931, 0.7053], ["O", 0.3609, 0.3002, 0.865], ["O", 0.6976, 0.658, 0.8009], ["Mg", 0.141, 0.477, 0.8487], ["Mg", 0.4129, 0.4387, 0.3714], ["Mg", 0.7295, 0.6043, 0.3539], ["O", 0.3018, 0.0084, 0.4587], ["O", 0.7978, 0.3108, 0.46], ["Ca", 0.7596, 0.1031, 0.2687], ["O", 0.8476, 0.1618, 0.3485], ["O", 0.5496, 0.5506, 0.321], ["Mg", 0.4548, 0.9662, 0.7463], ["O", 0.1013, 0.6599, 0.2319], ["O", 0.9038, 0.9785, 0.8187], ["O", 0.5825, 0.125, 0.3024], ["Mg", 0.276, 0.0651, 0.6281], ["Ca", 0.2596, 0.1373, 0.5174], ["O", 0.9152, 0.1659, 0.5326], ["O", 0.3464, 0.5995, 0.857], ["O", 0.1473, 0.3774, 0.2124], ["O", 0.0302, 0.4638, 0.55], ["O", 0.1212, 0.4649, 0.4457], ["Ca", 0.0982, 0.8758, 0.4246], ["O", 0.5821, 0.6315, 0.5433], ["O", 0.0427, 0.2813, 0.8613], ["Mg", 0.1486, 0.7939, 0.7033], ["Mg", 0.5632, 0.7401, 0.3187], ["Ca", 0.7963, 0.081, 0.6688], ["O", 0.4721, 0.8068, 0.3623], ["O", 0.0412, 0.257, 0.6712], ["O", 0.5262, 0.4163, 0.2255], ["Mg", 0.644, 0.7119, 0.6145], ["Mg", 0.9367, 0.5386, 0.5926], ["Mg", 0.2344, 0.3747, 0.4541], ["O", 0.6672, 0.3621, 0.8493], ["Ca", 0.5191, 0.0264, 0.6165], ["Ca", 0.098, 0.3027, 0.5852], ["Mg", 0.5749, 0.5675, 0.7398], ["H", 0.8886, 0.9617, 0.2131], ["H", 0.0558, 0.6958, 0.2102], ["H", 0.4959, 0.361, 0.1944], ["H", 0.0873, 0.2805, 0.2034], ["H", 0.3223, 0.2507, 0.8968], ["H", 0.3299, 0.9977, 0.9233], ["H", 0.0056, 0.5743, 0.89], ["H", 0.954, 0.7409, 0.914]]}, "definitions": "The barrier for holes is the channel's valence edge less the insulator's, and that for electrons is the insulator's conduction edge less the channel's. By our own rule, the glass's valence edge passes over one filled level for every 20 anions, which in oxides usually puts it 0.2 to 0.7 eV under the highest, and with nitrogen can put it further. Its conduction edge passes over up to as many empty levels that are spread over fewer than ten atoms.", "run_times": ["r²SCAN and HSE06 on the channel in our DFT code, 2 runs (3 to 12 atoms): 8 to 30 s each on 16 vCPUs (AMD EPYC, Intel Xeon).", "melt, quench and vibrations of the glass with PET-MAD, 6 runs (120 atoms): 2,224 to 3,639 s each on 4 vCPUs (AMD EPYC).", "r²SCAN relaxation of the glass in our DFT code, 6 runs (120 atoms): 100 to 439 s each on 16 vCPUs (AMD EPYC, Intel Xeon).", "levels of the glass in our DFT code, once with HSE06 and twice with dielectric-dependent PBE0, 6 runs (120 atoms): 294 to 620 s each on 16 vCPUs (AMD EPYC).", "melt and quench of the film with PET-MAD, 16 runs (144 atoms): 1,894 to 3,994 s each on 4 vCPUs (AMD EPYC).", "relaxation of the sheet on the film with PET-MAD and D3, 16 runs (180 atoms): 524 to 746 s each on 4 vCPUs (AMD EPYC).", "r²SCAN+rVV10 relaxation of the stack in our DFT code, 16 runs (180 atoms): 77 to 166 s each on 16 vCPUs (AMD EPYC)."]}